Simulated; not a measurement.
{"formula": "HgReO4", "space_group": "P2_1/c", "property": "refractive index and optical absorption", "method": {"name": "r²SCAN+rVV10 by independent particles, moved to HSE06's gap, without excitons, local fields, phonons or spin–orbit coupling", "program": "dft", "known_error": "In our tests on 54 crystals with direct gaps over 1.2 eV, it missed the refractive index measured below the gap by 3% on average, while Abbe numbers were about a quarter too high, and absorption near the edge was often only half the measured."}, "notes": ["Local fields would lower the index and the absorption most for light polarised perpendicular to its layers. In our tests on four layered semiconductors, that index less the one within the layers was 0.2 to 0.6 too high, so a large birefringence may be half the real one, and a small one many times too small or of the wrong sign. If p, d or f levels of Hg and Re form a band edge, spin–orbit coupling mixes them, which can shrink the spread between polarisations.", "The onsets share the error of HSE06's gap. In our tests on 25 oxides of early transition metals to which it gave 2 to 4 eV, HSE06 missed the measured gap, mostly an edge of absorption, by 0.4 eV on average, and was usually too wide.", "Coordinates of k are in the reciprocal axes of the conventional cell.", "The remaining notes are on the crystal's structure and ground state.", "The gap in r²SCAN+rVV10 is typically 20 to 30% too narrow, by our tests."], "structure": {"cell": {"a": 5.577, "b": 4.962, "c": 14.987, "beta": 108.65}, "sites": [["Hg", "4e", 0.1059, 0.1732, 0.0623], ["Re", "4e", 0.3595, 0.1482, 0.3438], ["O", "4e", 0.1662, 0.0702, 0.2318], ["O", "4e", 0.2319, 0.0198, 0.4259], ["O", "4e", 0.3369, 0.5196, 0.1388], ["O", "4e", 0.3884, 0.0083, 0.8591]], "relaxed_in": "r²SCAN+rVV10", "starting_structure": "a calculated one from the Materials Project"}, "values": {"refractive_index_at_long_wavelengths": 2.16, "electronic_permittivity": 4.66, "refractive_index_at_589_nm": 2.25, "refractive_index_at_589_nm_by_polarisation": {"at 19° from a": 2.18, "along b": 2.26, "at 37° from c": 2.32}, "birefringence_at_long_wavelengths": 0.112, "birefringence_at_589_nm": 0.144, "abbe_number": 16, "onset_of_direct_absorption_at_1_per_μm_eV": 3.6, "onset_above_band_gap_eV": 0.0, "onset_of_direct_absorption_at_10_per_μm_eV": 3.71, "direct_absorption_at_589_nm_per_μm": 0, "efficiency_of_an_ideal_solar_cell_0.5_μm_thick_by_direct_absorption_percent": 0.9}, "ground_state": {"method": "r²SCAN+rVV10", "program": "dft", "energy_above_hull_meV_per_atom": 0, "magnetic_order": "none"}, "notes_on_the_results": {"notes": ["Every transition is moved up by 0.66 eV, which makes the least direct gap 3.60 eV, as in HSE06. That is also its band gap.", "The transition across r²SCAN+rVV10's least direct gap, at a point near k = (0.49, 0.47, −0.89), is allowed: its Kane energy 2|p|²/m is 1.05 eV, as a mean over polarisations. Several states lie at each end, and the Kane energy is summed over those at one end.", "Some polarisation reaches 1 per μm at 3.60 eV, and at 3.90 eV all of them do, a spread of 0.29 eV. The first polarisation lies at 42° from a and the last at 29° from a, 71° apart.", "Up to 11 eV, the mean ε₂, smoothed by 0.1 eV, has peaks of 3.0 at 4.4 eV, 7.4 at 5.8 eV and 6.4 at 8.2 eV."]}, "run_times": {"this_property": ["HSE06 single point with band energies (24 atoms, 24 k-points, bands at 4 k-points): 33 s on 16 vCPUs (AMD EPYC).", "r²SCAN+rVV10 single point with independent-particle optics, 2 runs (24 atoms, 50 k-points): 26 s (1 k-point for the optics, 60 empty bands) and 5.1 min (100 empty bands, k·p interpolation between the k-points) on 16 vCPUs (AMD EPYC).", "Together these used 97 vCPU-minutes."]}}